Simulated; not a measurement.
{"what": "The least recoil energy that knocks C off a surface, as in sputtering and in the ion step of plasma atomic layer etching", "surface": "a free sheet of graphene", "kick": "It's given to the C atom, along the outward normal.", "series": "Other records change the material, its ending, the modifier, its coverage, the kicked atoms or the angle.", "method": "Born–Oppenheimer molecular dynamics in plane-wave PAW DFT, with r²SCAN in VASP, a cutoff of 400 eV and no dipole correction. It has Γ alone, Gaussian smearing of 0.2 eV, whose free energy it follows, and the PAW file C.", "search": "The kicked atoms are given one common velocity, and the rest start still, at 0 K. Velocity Verlet moves them on VASP's forces, with no thermostat and a time step that keeps each move under about 0.1 Å. As bonds stretch, the electrons are solved again from spin-polarised starts, and a lower state is taken. A trial near the threshold then goes back to about where that state became the lower. The energy that it still gains is added to the outward motion of the kicked atoms and their ligands. A trial ends once the leading atom has turned back, or has come clear, with whatever it carries, by 2.5 Å more than the covalent radii's sum and at least 4 Å, or by 0.8 Å less once it's over the whole slab and pulled by under 0.2 eV/Å. One that does neither in 1.6 ps or 700 steps, or that nears the slab's next image, counts as not leaving. One that is clear counts as leaving if it has energy to spare. That is its kinetic energy along the normal, less the binding that remains and the numerical drift of the total energy, of which a hot molecule, or one with atoms that weren't kicked, is charged only its rise's share. The binding comes from the slab and the fragment calculated apart, each neutral and as it stands. Kicks are tried until one that takes it off and one that doesn't lie within 6%. That assumes that a stronger kick never does less, which can fail where the atom runs into others or can take them with it. Where that seemed likely, a weaker kick was tried too.", "limits": "This is one site and one direction, and counts only the first flight. What leaves is taken to be neutral, and the electrons stay in their lowest state that was found. Their total spin is free to change, which a real flight may be too quick for, and would then cost more. There are no vibrations, which would spread the threshold, and no spin–orbit coupling, which would lower it for a heavy open-shell atom. It isn't the ion energy at which sputtering begins, since an ion passes on only part of its energy, and that has to be turned outwards.", "check_against_measurements": "Three thresholds in r²SCAN were checked against electron-beam damage. A threshold's largest part is the energy to free an atom, which was checked by 24 elements' cohesive energies, without zero-point or spin–orbit terms. In r²SCAN those are a mean of 0.36 eV (6%) off, and the differences between elements 0.51 eV (25%), of which 94% have the right sign. The three thresholds meet the marks that were set beforehand, but those differences miss theirs, of 20%, so a comparison between elemental solids is rough. Graphite's own cohesive energy is 7.58 eV, 2.0% over its sublimation enthalpy at 298 K (CODATA, 1989).", "slab": "C₁₅₀, over 391 Å². The sheet has the bulk crystal's lattice, and hangs free. Its lattice is r²SCAN+rVV10's, from our DFT code. Its free atoms were relaxed in r²SCAN in VASP, to a largest force of 0.03 eV/Å.", "threshold_in_r²SCAN": {"eV": 20.8, "between_eV": [20.68, 21.82], "found": "where the spare energy vanishes, by interpolation", "the_C_leaves_just_above_it_as": "C", "ratio_to_the_frozen_removal_energy": 1.35}, "the_kicked_atoms": {"about": "In r²SCAN, before the kick. Bonds are judged by distance, up to 1.25 times the covalent radii's sum, but none is counted between a compound's cations, and only one for an H on a non-metal. Bader's charges scatter by about 0.1 e between like atoms.", "kicked_mass_Da": 12.0, "depth_of_the_C_under_the_highest_atom_Å": 0.0, "bonds_to_the_rest_Å": {"C–C": [1.42, 1.42, 1.42]}, "Bader_charges_e": {"the_kicked_C": -0.01, "mean_of_the_atoms_that_hold_it": {"C": 0.0}}}, "frozen_removal_energy": {"about": "The energy to take the kicked atoms far away with every atom frozen, theirs and the slab's, as single points on the r²SCAN structure. The slab and the free atoms are each neutral, and each the lowest that a few starting spins led to. The other methods start from r²SCAN's electronic states, and only rVV10 has long-range dispersion. Nothing relaxes, so it's more than a desorption energy.", "eV": {"r²SCAN": 15.37, "r²SCAN+rVV10": 15.54, "PBEsol": 16.23, "RPBE": 14.99}, "the_methods": "agree that it costs energy", "spread_eV": 1.24, "spread_%_of_r²SCAN's": 8.1, "moments_in_r²SCAN_μB": {"free C": 2, "the slab that is left": 1.92}, "note": "The slab that is left has 1.0 μB in PBEsol and 1.1 μB in RPBE."}, "trials_in_r²SCAN": [{"kick_eV": 20.68, "outcome": "C comes clear, but would fall back", "after_fs": 124, "steps_calculated": 77, "highest_rise_Å": 4.2, "kinetic_energy_along_the_normal_eV": 0.0, "binding_that_remains_eV": 0.17, "spare_eV": -0.14, "gained_by_changes_of_spin_state_eV": 0.07, "drift_of_the_total_energy_%_of_the_kick": -0.2}, {"kick_eV": 21.82, "outcome": "C leaves", "after_fs": 50, "steps_calculated": 51, "highest_rise_Å": 4.17, "kinetic_energy_along_the_normal_eV": 1.46, "binding_that_remains_eV": 0.18, "spare_eV": 1.66, "drift_of_the_total_energy_%_of_the_kick": -1.8}], "the_slowest_flight_that_left": {"about": "In r²SCAN, after the kick of 21.82 eV. The rise, the kinetic energy and the pull are along the normal, for the centre of mass of the kicked atoms with any ligands that hung on them, less any that have broken away. Their moment is that within the PAW spheres, which hold only part of it.", "columns": ["fs", "rise_Å", "kinetic_energy_eV", "the_cell's_potential_energy_eV", "pull_back_eV_per_Å", "moment_μB"], "rows": [[2.92, 0.54, 19.66, 2.13, 7.88, 0.0], [6.14, 1.07, 14.43, 6.96, 10.56, 0.0], [9.32, 1.51, 10.02, 10.55, 9.16, 0.0], [14.07, 2.04, 5.85, 13.75, 6.81, 0.0], [20.46, 2.57, 3.21, 15.9, 2.97, 0.8], [27.24, 3.01, 2.22, 17.14, 1.55, 0.92], [36.93, 3.54, 1.67, 17.32, 0.57, 1.0], [47.67, 4.08, 1.48, 17.22, 0.22, 1.03]], "hardest_pull_eV_per_Å": 10.58, "at_a_rise_of_Å": 0.98, "as_C_comes_clear": {"angle_from_the_normal_deg": 0, "kinetic_energy_of_its_sideways_motion_eV": 0.0, "kinetic_energy_of_the_slab_eV": 2.79, "largest_move_of_an_atom_of_the_slab_Å": 0.76}}, "least_energy_of_a_particle_that_could_give_the_kick": {"about": "By the kinematics of one elastic head-on collision, from the r²SCAN threshold. They hold only for one direct hit from behind the atom, as by an electron that has crossed a thin foil, and aren't thresholds for a plasma's ions.", "an_ion_eV": {"He": 27.7, "Ne": 22.2, "Ar": 29.2, "Kr": 47.4, "Xe": 67.6}, "an_electron_keV": 103.0}, "tests_of_the_method": {"The frozen removal energy in r²SCAN on a shifted 2×2 mesh": {"eV": 15.87, "difference_eV": 0.5, "difference_%": 3.2}, "The frozen removal energy in r²SCAN with harder or semicore PAW files at 600 eV": {"eV": 15.49, "difference_eV": 0.12, "difference_%": 0.8}, "The whole search in PBEsol, on the slab relaxed in it at the same lattice": {"eV": 21.9, "difference_eV": 1.13, "difference_%": 5.5, "between_eV": [21.29, 22.51]}, "The whole search in RPBE, on the slab relaxed in it at the same lattice": {"eV": 20.73, "difference_eV": -0.03, "difference_%": -0.2, "between_eV": [20.18, 21.29], "note": "The kicks that were tried don't resolve this difference."}}, "structure": {"about": "In Å, with atoms counted from 0.", "cell": [[18.41, 10.629, 0.0], [-18.41, 10.629, 0.0], [0.0, 0.0, 14.0]], "symbols": ["C", "C", "C", "C", "C", "C", "C", "C", "C", "C", "C", "C", "C", "C", "C", "C", "C", "C", "C", "C", "C", "C", "C", "C", "C", "C", "C", "C", "C", "C", "C", "C", "C", "C", "C", "C", "C", "C", "C", "C", "C", "C", "C", "C", "C", "C", "C", "C", "C", "C", "C", "C", "C", "C", "C", "C", "C", "C", "C", "C", "C", "C", "C", "C", "C", "C", "C", "C", "C", "C", "C", "C", "C", "C", "C", "C", "C", "C", "C", "C", "C", "C", "C", "C", "C", "C", "C", "C", "C", "C", "C", "C", "C", "C", "C", "C", "C", "C", "C", "C", "C", "C", "C", "C", "C", "C", "C", "C", "C", "C", "C", "C", "C", "C", "C", "C", "C", "C", "C", "C", "C", "C", "C", "C", "C", "C", "C", "C", "C", "C", "C", "C", "C", "C", "C", "C", "C", "C", "C", "C", "C", "C", "C", "C", "C", "C", "C", "C", "C", "C"], "positions": [[0.0, 0.0, 2.001], [-1.227, 2.125, 2.003], [-2.455, 4.251, 2.003], [-3.682, 6.377, 2.004], [-4.909, 8.503, 2.003], [-15.955, 10.629, 2.001], [1.228, 2.125, 2.002], [0.0, 4.251, 2.003], [-1.227, 6.377, 2.002], [-2.454, 8.503, 2.001], [-13.501, 10.628, 2.0], [-14.728, 12.755, 2.002], [2.455, 4.251, 2.003], [1.228, 6.377, 2.002], [0.0, 8.503, 2.0], [-11.046, 10.628, 2.001], [-12.273, 12.754, 2.002], [4.91, 4.251, 2.004], [3.682, 6.377, 2.003], [2.455, 8.503, 2.002], [-8.591, 10.629, 2.002], [-9.819, 12.754, 2.003], [-11.046, 14.881, 2.004], [6.137, 6.377, 2.005], [4.91, 8.503, 2.003], [0.0, 1.417, 2.002], [-1.227, 3.543, 2.003], [-2.454, 5.668, 2.003], [-3.682, 7.794, 2.003], [-4.909, 9.92, 2.002], [-15.955, 12.046, 2.002], [1.228, 3.542, 2.002], [0.0, 5.668, 2.002], [-1.227, 7.794, 2.001], [-2.454, 9.92, 2.001], [-13.5, 12.046, 2.001], [3.683, 3.542, 2.003], [2.455, 5.668, 2.003], [1.228, 7.794, 2.001], [0.0, 9.92, 2.0], [-11.046, 12.046, 2.002], [-12.273, 14.172, 2.004], [4.91, 5.668, 2.004], [3.682, 7.794, 2.003], [2.455, 9.92, 2.001], [-8.591, 12.046, 2.002], [-9.819, 14.172, 2.004], [7.364, 5.668, 2.005], [6.137, 7.794, 2.004], [4.91, 9.92, 2.002], [-6.137, 10.629, 2.001], [-7.364, 12.755, 2.003], [-8.591, 14.88, 2.003], [8.592, 6.377, 2.004], [7.364, 8.503, 2.003], [-3.682, 10.629, 2.001], [-4.909, 12.755, 2.002], [-6.137, 14.88, 2.003], [-7.364, 17.006, 2.002], [9.819, 8.503, 2.001], [-1.227, 10.628, 2.0], [-2.454, 12.755, 2.002], [-3.682, 14.88, 2.003], [-4.909, 17.006, 2.002], [12.274, 8.503, 2.0], [1.228, 10.628, 2.001], [0.0, 12.754, 2.002], [-1.227, 14.88, 2.004], [-2.454, 17.006, 2.003], [-3.682, 19.132, 2.002], [3.682, 10.629, 2.002], [2.455, 12.754, 2.003], [1.228, 14.881, 2.004], [0.0, 17.007, 2.005], [-1.227, 19.132, 2.003], [-6.136, 12.046, 2.002], [-7.364, 14.172, 2.003], [-8.591, 16.298, 2.003], [8.592, 7.794, 2.003], [7.364, 9.92, 2.002], [-3.681, 12.046, 2.002], [-4.909, 14.172, 2.002], [-6.136, 16.297, 2.002], [11.046, 7.794, 2.001], [9.819, 9.92, 2.001], [-1.227, 12.046, 2.001], [-2.454, 14.172, 2.003], [-3.682, 16.297, 2.003], [-4.909, 18.423, 2.001], [12.274, 9.92, 2.0], [1.228, 12.046, 2.002], [0.0, 14.172, 2.004], [-1.227, 16.298, 2.004], [-2.454, 18.423, 2.003], [14.729, 9.92, 2.001], [3.682, 12.046, 2.002], [2.455, 14.172, 2.004], [1.228, 16.298, 2.005], [0.0, 18.424, 2.004], [-1.227, 20.55, 2.002], [6.137, 10.629, 2.001], [4.91, 12.755, 2.003], [3.682, 14.88, 2.003], [2.455, 17.006, 2.004], [1.228, 19.132, 2.003], [8.592, 10.629, 2.001], [7.365, 12.755, 2.002], [6.137, 14.88, 2.003], [4.91, 17.006, 2.002], [3.682, 19.132, 2.001], [11.047, 10.628, 2.0], [9.82, 12.755, 2.002], [8.592, 14.88, 2.003], [7.364, 17.006, 2.002], [-12.273, 8.503, 2.0], [13.501, 10.628, 2.001], [12.274, 12.754, 2.002], [-7.364, 4.251, 2.004], [-8.591, 6.377, 2.003], [-9.819, 8.503, 2.002], [15.956, 10.629, 2.002], [14.728, 12.754, 2.003], [-4.909, 4.251, 2.004], [-6.136, 6.377, 2.005], [-7.364, 8.503, 2.003], [6.137, 12.046, 2.002], [4.91, 14.172, 2.003], [3.682, 16.298, 2.003], [2.455, 18.424, 2.003], [-17.183, 9.92, 2.002], [8.592, 12.046, 2.002], [7.365, 14.172, 2.002], [6.137, 16.297, 2.002], [4.91, 18.423, 2.001], [-14.728, 9.92, 2.001], [11.047, 12.046, 2.001], [9.819, 14.172, 2.003], [8.592, 16.297, 2.003], [-11.046, 7.794, 2.001], [-12.273, 9.92, 2.0], [13.502, 12.046, 2.002], [-6.136, 3.543, 2.004], [-7.364, 5.668, 2.004], [-8.591, 7.794, 2.003], [-9.819, 9.92, 2.001], [15.956, 12.046, 2.002], [-3.682, 3.543, 2.004], [-4.909, 5.668, 2.005], [-6.136, 7.794, 2.004], [-7.364, 9.92, 2.002]], "held_atoms": [], "kicked_atoms": [0], "direction_of_the_kick": [0, 0, 1], "moves_of_over_0.2_Å_by_the_end_of_the_trial_at_21.82_eV": {"C 0": [0.0, 0.0, 4.17], "C 1": [-0.02, 0.02, 0.5], "C 5": [0.07, 0.0, 0.5], "C 6": [0.02, 0.02, 0.5], "C 25": [0.0, 0.14, 0.71], "C 30": [-0.02, -0.02, 0.32], "C 74": [-0.03, -0.03, 0.5], "C 98": [0.0, 0.03, 0.34], "C 99": [-0.18, -0.06, 0.73], "C 104": [0.03, -0.02, 0.51], "C 120": [-0.07, 0.0, 0.5], "C 129": [0.18, -0.06, 0.73], "C 145": [0.02, -0.02, 0.32]}}, "run_times": ["r²SCAN relaxation in VASP (150 atoms): 1,020 s on 32 vCPUs (AMD EPYC).", "single point in VASP (r²SCAN), 8 runs (149 to 150 atoms): 179 to 7,471 s each on 32 vCPUs (AMD EPYC, Intel Xeon).", "single points of a free atom or molecule in VASP, in several spin states (r²SCAN), 2 runs (1 atoms): 46 to 94 s each on 16 vCPUs (AMD EPYC).", "a leg of a r²SCAN trajectory in VASP, 14 runs (150 atoms): 3,011 to 10,313 s each on 32 vCPUs (AMD EPYC, Intel Xeon).", "PBEsol relaxation in VASP (150 atoms): 691 s on 32 vCPUs (AMD EPYC).", "a leg of a PBEsol trajectory in VASP, 7 runs (150 atoms): 1,003 to 5,908 s each on 32 vCPUs (AMD EPYC, Intel Xeon).", "single point in VASP (PBEsol), 3 runs (149 atoms): 592 to 1,783 s each on 32 vCPUs (AMD EPYC, Intel Xeon).", "single points of a free atom or molecule in VASP, in several spin states (PBEsol) (1 atoms): 13 s on 16 vCPUs (AMD EPYC).", "RPBE relaxation in VASP (150 atoms): 335 s on 32 vCPUs (Intel Xeon).", "a leg of a RPBE trajectory in VASP, 3 runs (150 atoms): 1,346 to 4,567 s each on 32 vCPUs (AMD EPYC, Intel Xeon).", "single point in VASP (RPBE) (149 atoms): 611 s on 32 vCPUs (AMD EPYC).", "single points of a free atom or molecule in VASP, in several spin states (RPBE) (1 atoms): 13 s on 16 vCPUs (AMD EPYC).", "single points in VASP (r²SCAN, r²SCAN+rVV10, PBEsol, RPBE), 2 runs (149 to 150 atoms): 300 to 2,424 s each on 32 vCPUs (AMD EPYC, Intel Xeon).", "single points of a free atom or molecule in VASP, in several spin states (r²SCAN, r²SCAN+rVV10, PBEsol, RPBE) (1 atoms): 43 s on 16 vCPUs (AMD EPYC).", "r²SCAN single point in VASP, with Bader's charges by critic2 (150 atoms): 292 s on 32 vCPUs (AMD EPYC)."]}